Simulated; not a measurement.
{"material": "amorphous Al₂O₃ on Si", "family": "amorphous oxides melted in DFT on cubic channels", "design": {"channel": "Si", "host": "Al", "guest": null, "share": 0.2, "nitrogen": 0}, "what": "one periodic stack of amorphous Al₂O₃ and Si(001), with two interfaces", "formula": "Al54O97Si88", "method": "A stack is periodic, with two abrupt interfaces on Si(001), and has no native oxide, interlayer, hydrogen or fixed charge. The insulator has just enough extra anions to take the electrons of the faces' cut bonds. The insulator was first melted and quenched between the faces by the learned potential PET-MAD. It was melted again by Langevin dynamics in r²SCAN (420 eV, Γ point, steps of 3 fs, every mass set to 25 u), for 3.6 ps at 4500 K, and cooled over 8.1 ps. The channel was held as the potential had left it, and its outer three planes were freed below 1100 K. Then r²SCAN relaxed it for up to about eight steps at one k-point, with the channel's inner planes held, and lined up the two sides by the potentials at their atoms. The insulator's edges are medians over 6 cells of the glass alone, which PET-MAD quenched and r²SCAN relaxed. They are from PBE0 with 1/ε∞ of exact exchange, in one snapshot of PET-MAD's zero-point and 300 K vibrations. The channel's edges are HSE06's at r²SCAN's lattice, with the valence edge raised as spin–orbit coupling raises r²SCAN's. The code is our DFT code, but for the channel's lattice and spin–orbit shift and the glass's ε∞, which are VASP's.", "check_against_measurements": {"summary": "This method failed its check, on eight pairs whose measured values were already known, all by internal photoemission in one group. The insulator's conduction edge over the channel's valence edge was 0.46 eV off about its mean miss (root mean square), where 0.35 was asked. The same stacks gave about 0.6 without the DFT melt, and one value for every pair would give 0.22. The edge lay 0.4 eV too low on silicon, on average, with ZrO₂'s 0.9 eV too low, and 0.4 eV too high on Ge and GaAs. Barriers for holes weren't scored. The channel's gap, which the barrier for electrons subtracts, is unchecked, as are the density, the permittivity and the bonds.", "properties": {}}, "caveats": ["The channel's faces keep much of the shape that the potential gave them. In trials, about three quarters of silicon's bonds to the insulator outlasted the DFT melt, and a third of Ge's and GaAs's. A silica-rich glass may melt only in part, as half or more of a silica layer's bonds outlasted it too.", "A stack has a gap if r²SCAN gives it over 0.3 eV at its one k-point. The others are averaged in, and the mean is unsound if they are the majority.", "By our own rule, a cell is partly crystallised if its cations' strongest Bragg peak is over half a perfect crystal's. Glassy ones have 0.15 to 0.4 of it, and some lie between.", "The hybrid's gaps of these glasses can miss those of real films by about 2 eV either way. Silica's is 9.9 eV against a measured 8.9 (Afanas'ev and Stesmans, 2000)."], "against_photoemission": "In this design's mean, the insulator's conduction edge over the channel's valence edge is 0.46 eV below the median of 4 series of measurements (whose values span 0.6 eV), and the barrier for holes is 1.09 eV above the median of 6 series of measurements (whose values span 1.0 eV). Without the DFT melt, the insulator's conduction edge over the channel's valence edge is 1.12 eV below the median of 4 series of measurements (whose values span 0.6 eV), and the barrier for holes is 1.76 eV above the median of 6 series of measurements (whose values span 1.0 eV).", "this_stack": {"electron_barrier_ev": 1.951, "hole_barrier_ev": null, "r2scan_gap_at_one_k_point_ev": 1.094}, "mean_of_all_stacks": {"electron_barrier_ev": 1.792, "hole_barrier_ev": null, "percent_with_a_gap": 70.0}, "partly_crystallised": false, "strongest_bragg_peak_of_the_cations": 0.207, "mean_atom_of_the_channel_faces": {"bonds_to_insulator_anions": 2.0, "bonds_to_insulator_cations": 0.062, "bonds_along_the_face": 0.0, "share_with_under_four_bonds": 0.0}, "largest_force_left_ev_angstrom": 0.074, "without_the_dft_melt": {"electron_barrier_ev": null, "hole_barrier_ev": null, "why_null": "On silicon, melts by this potential put the conduction edges of Al₂O₃, AlN and ZrO₂ 0.9 to 1.7 eV below those from internal photoemission, so such melts' barriers are left null where the cations are mostly Al or mostly Zr."}, "share_of_face_bonds_that_outlasted_the_dft_melt": 0.83, "share_of_insulator_bonds_that_outlasted_it": 0.16, "oxygen_oxygen_bonds": 0, "structure_from_learned_potential": {"lattice_angstrom": [[10.88, 0.0, 0.0], [0.0, 10.88, 0.0], [0.0, 0.0, 30.449]], "sites_fractional": [["Si", 0.98, 0.9764, 0.4419], ["Si", 0.2824, 0.2858, 0.453], ["Si", 0.95, 0.453, 0.4475], ["Si", 0.2675, 0.7604, 0.4396], ["Si", 0.4739, 0.973, 0.4501], ["Si", 0.7835, 0.293, 0.4483], ["Si", 0.4843, 0.5006, 0.4418], ["Si", 0.7638, 0.7734, 0.4493], ["Si", 0.1219, 0.3726, 0.4067], ["Si", 0.3749, 0.1287, 0.4068], ["Si", 0.122, 0.8709, 0.3981], ["Si", 0.3741, 0.6258, 0.3942], ["Si", 0.6284, 0.3791, 0.4025], ["Si", 0.871, 0.1304, 0.4037], ["Si", 0.6217, 0.8767, 0.4031], ["Si", 0.8688, 0.6206, 0.4054], ["Si", 0.0022, 0.2486, 0.3587], ["Si", 0.2511, 0.0047, 0.3585], ["Si", 0.9952, 0.7425, 0.3574], ["Si", 0.242, 0.4952, 0.3571], ["Si", 0.5015, 0.2486, 0.3593], ["Si", 0.7479, 0.0027, 0.3585], ["Si", 0.5046, 0.7529, 0.3556], ["Si", 0.7488, 0.5024, 0.3571], ["Si", 0.125, 0.125, 0.3126], ["Si", 0.375, 0.375, 0.3126], ["Si", 0.125, 0.625, 0.3126], ["Si", 0.375, 0.875, 0.3126], ["Si", 0.625, 0.125, 0.3126], ["Si", 0.875, 0.375, 0.3126], ["Si", 0.625, 0.625, 0.3126], ["Si", 0.875, 0.875, 0.3126], ["Si", 0.0, 0.0, 0.268], ["Si", 0.25, 0.25, 0.268], ["Si", 0.0, 0.5, 0.268], ["Si", 0.25, 0.75, 0.268], ["Si", 0.5, 0.0, 0.268], ["Si", 0.75, 0.25, 0.268], ["Si", 0.5, 0.5, 0.268], ["Si", 0.75, 0.75, 0.268], ["Si", 0.125, 0.375, 0.2233], ["Si", 0.375, 0.125, 0.2233], ["Si", 0.125, 0.875, 0.2233], ["Si", 0.375, 0.625, 0.2233], ["Si", 0.625, 0.375, 0.2233], ["Si", 0.875, 0.125, 0.2233], ["Si", 0.625, 0.875, 0.2233], ["Si", 0.875, 0.625, 0.2233], ["Si", 0.0, 0.25, 0.1787], ["Si", 0.25, 0.0, 0.1787], ["Si", 0.0, 0.75, 0.1787], ["Si", 0.25, 0.5, 0.1787], ["Si", 0.5, 0.25, 0.1787], ["Si", 0.75, 0.0, 0.1787], ["Si", 0.5, 0.75, 0.1787], ["Si", 0.75, 0.5, 0.1787], ["Si", 0.125, 0.125, 0.134], ["Si", 0.375, 0.375, 0.134], ["Si", 0.125, 0.625, 0.134], ["Si", 0.375, 0.875, 0.134], ["Si", 0.625, 0.125, 0.134], ["Si", 0.875, 0.375, 0.134], ["Si", 0.625, 0.625, 0.134], ["Si", 0.875, 0.875, 0.134], ["Si", 0.0072, 0.9928, 0.0885], ["Si", 0.2467, 0.2552, 0.0898], ["Si", 0.9972, 0.4993, 0.0883], ["Si", 0.2555, 0.7503, 0.0873], ["Si", 0.5009, 0.997, 0.0886], ["Si", 0.7568, 0.2489, 0.0869], ["Si", 0.502, 0.4975, 0.0871], ["Si", 0.7488, 0.7552, 0.0896], ["Si", 0.1188, 0.3703, 0.0422], ["Si", 0.382, 0.138, 0.0476], ["Si", 0.1388, 0.88, 0.04], ["Si", 0.3781, 0.6236, 0.0411], ["Si", 0.6375, 0.3822, 0.0409], ["Si", 0.8852, 0.1139, 0.0435], ["Si", 0.6249, 0.8715, 0.0416], ["Si", 0.8813, 0.64, 0.0456], ["Si", 0.0198, 0.2181, 0.9954], ["Si", 0.2522, 0.0347, 0.9994], ["Si", 0.0302, 0.7338, 0.9974], ["Si", 0.2269, 0.5156, 0.0005], ["Si", 0.533, 0.2292, 0.001], ["Si", 0.7398, 0.013, 0.9984], ["Si", 0.5191, 0.7303, 0.9941], ["Si", 0.7404, 0.5408, 0.0001], ["Al", 0.4043, 0.7688, 0.8041], ["Al", 0.0868, 0.9963, 0.6486], ["O", 0.1495, 0.9486, 0.8978], ["O", 0.4282, 0.5202, 0.6378], ["O", 0.6907, 0.2731, 0.8059], ["O", 0.0728, 0.3772, 0.7245], ["O", 0.0719, 0.1755, 0.8783], ["Al", 0.438, 0.1075, 0.6997], ["O", 0.5494, 0.4135, 0.7553], ["O", 0.8116, 0.3761, 0.883], ["Al", 0.5479, 0.0124, 0.5551], ["Al", 0.1901, 0.463, 0.9064], ["Al", 0.7409, 0.6687, 0.8465], ["O", 0.986, 0.7942, 0.7663], ["Al", 0.9313, 0.2586, 0.8959], ["O", 0.6956, 0.0279, 0.8187], ["Al", 0.9483, 0.5139, 0.5531], ["Al", 0.0275, 0.7623, 0.5737], ["Al", 0.2239, 0.3271, 0.7414], ["O", 0.2461, 0.801, 0.7895], ["O", 0.386, 0.3941, 0.4551], ["O", 0.6268, 0.6285, 0.9837], ["O", 0.9325, 0.8974, 0.5494], ["Al", 0.0243, 0.2252, 0.5855], ["Al", 0.252, 0.698, 0.536], ["O", 0.482, 0.2343, 0.9513], ["O", 0.4571, 0.2223, 0.6548], ["Al", 0.0628, 0.145, 0.8199], ["O", 0.3675, 0.8667, 0.4537], ["O", 0.2923, 0.4293, 0.7791], ["O", 0.7819, 0.9794, 0.9493], ["O", 0.988, 0.7853, 0.9499], ["O", 0.1007, 0.613, 0.5681], ["Al", 0.6542, 0.8885, 0.6235], ["O", 0.1621, 0.6369, 0.7111], ["O", 0.8929, 0.6214, 0.8711], ["Al", 0.9361, 0.3072, 0.7514], ["O", 0.9347, 0.2564, 0.8091], ["Al", 0.7971, 0.8026, 0.5542], ["O", 0.0291, 0.8516, 0.6242], ["Al", 0.5524, 0.2527, 0.7767], ["Al", 0.729, 0.6737, 0.6699], ["O", 0.5018, 0.955, 0.612], ["Al", 0.1274, 0.712, 0.7619], ["O", 0.0334, 0.4255, 0.9008], ["O", 0.2542, 0.2492, 0.5022], ["Al", 0.7375, 0.2751, 0.5546], ["O", 0.0533, 0.3831, 0.575], ["O", 0.4146, 0.6508, 0.7178], ["O", 0.2667, 0.4493, 0.9552], ["Al", 0.7423, 0.0048, 0.8934], ["O", 0.7021, 0.5223, 0.6504], ["O", 0.1943, 0.5097, 0.6449], ["Al", 0.8228, 0.7596, 0.7477], ["Al", 0.1909, 0.1016, 0.9119], ["O", 0.7787, 0.7719, 0.6194], ["Al", 0.8109, 0.4114, 0.6727], ["Al", 0.3654, 0.3706, 0.6474], ["O", 0.9411, 0.2516, 0.9531], ["Al", 0.669, 0.4889, 0.594], ["O", 0.8708, 0.1942, 0.5735], ["O", 0.7093, 0.7483, 0.4995], ["O", 0.3294, 0.0134, 0.9535], ["O", 0.3807, 0.8432, 0.8564], ["Al", 0.5592, 0.6927, 0.522], ["Al", 0.2912, 0.1372, 0.7876], ["O", 0.5656, 0.9935, 0.9018], ["O", 0.0578, 0.0262, 0.4824], ["O", 0.4203, 0.1348, 0.5645], ["O", 0.2822, 0.3242, 0.5978], ["O", 0.0048, 0.1351, 0.6352], ["O", 0.3506, 0.7402, 0.6353], ["O", 0.1914, 0.6034, 0.8762], ["O", 0.7036, 0.6399, 0.7344], ["O", 0.5361, 0.5843, 0.4804], ["Al", 0.6957, 0.4961, 0.7613], ["O", 0.9771, 0.4886, 0.4969], ["Al", 0.8019, 0.1541, 0.8188], ["O", 0.5591, 0.1126, 0.7429], ["O", 0.6494, 0.1321, 0.577], ["O", 0.7356, 0.2628, 0.4968], ["O", 0.951, 0.0234, 0.7986], ["O", 0.3357, 0.1572, 0.8898], ["Al", 0.6795, 0.3829, 0.8506], ["O", 0.1414, 0.128, 0.972], ["O", 0.4686, 0.7837, 0.9483], ["O", 0.7998, 0.4374, 0.5645], ["Al", 0.8902, 0.4959, 0.9089], ["O", 0.798, 0.7656, 0.8061], ["O", 0.1609, 0.838, 0.5474], ["O", 0.2058, 0.0306, 0.8179], ["O", 0.5197, 0.8465, 0.7691], ["O", 0.2417, 0.0013, 0.6408], ["O", 0.9909, 0.9569, 0.6944], ["O", 0.8738, 0.8748, 0.4551], ["O", 0.4171, 0.7486, 0.5442], ["Al", 0.3087, 0.6103, 0.6721], ["O", 0.2769, 0.3964, 0.8633], ["O", 0.5355, 0.3608, 0.8695], ["Al", 0.2615, 0.5255, 0.8249], ["Al", 0.834, 0.14, 0.6295], ["Al", 0.0489, 0.6355, 0.8513], ["Al", 0.0777, 0.5073, 0.6861], ["Al", 0.4939, 0.7964, 0.7124], ["O", 0.6589, 0.8857, 0.5628], ["O", 0.8706, 0.9077, 0.8743], ["Al", 0.3659, 0.9054, 0.6387], ["O", 0.866, 0.7386, 0.6924], ["O", 0.8922, 0.671, 0.5561], ["O", 0.3126, 0.5568, 0.5614], ["O", 0.1592, 0.2307, 0.7846], ["O", 0.1092, 0.5865, 0.8005], ["Al", 0.1879, 0.4757, 0.5872], ["O", 0.8144, 0.4117, 0.7342], ["Al", 0.525, 0.2133, 0.6004], ["O", 0.6335, 0.1186, 0.995], ["O", 0.8821, 0.1694, 0.7314], ["O", 0.6057, 0.7862, 0.671], ["O", 0.1321, 0.1178, 0.5613], ["Al", 0.8912, 0.8609, 0.6555], ["Al", 0.6332, 0.9747, 0.77], ["Al", 0.4276, 0.6324, 0.5932], ["O", 0.7688, 0.9232, 0.7415], ["O", 0.4262, 0.9408, 0.694], ["O", 0.2209, 0.6803, 0.48], ["O", 0.1246, 0.6203, 0.9854], ["O", 0.7802, 0.9896, 0.6433], ["O", 0.7034, 0.5247, 0.8197], ["O", 0.6232, 0.7448, 0.8719], ["Al", 0.0056, 0.8712, 0.9039], ["O", 0.5871, 0.617, 0.5738], ["O", 0.4216, 0.2126, 0.8097], ["Al", 0.2167, 0.8849, 0.8447], ["O", 0.0587, 0.8004, 0.8497], ["Al", 0.5098, 0.8328, 0.8961], ["O", 0.9417, 0.4924, 0.6597], ["Al", 0.0727, 0.9759, 0.5361], ["Al", 0.9238, 0.8671, 0.8188], ["Al", 0.4518, 0.0935, 0.9263], ["O", 0.3158, 0.1707, 0.7309], ["Al", 0.277, 0.2019, 0.5564], ["O", 0.8176, 0.1449, 0.8772], ["Al", 0.3977, 0.2906, 0.8627], ["Al", 0.4114, 0.5088, 0.7515], ["O", 0.7697, 0.2714, 0.6515], ["O", 0.5267, 0.0027, 0.4975], ["Al", 0.9082, 0.0168, 0.7382], ["O", 0.4006, 0.6079, 0.8045], ["O", 0.3288, 0.4089, 0.7031], ["O", 0.5906, 0.3515, 0.582], ["O", 0.8228, 0.5143, 0.9579]]}, "structure_after_r2scan_melt": {"lattice_angstrom": [[10.88, 0.0, 0.0], [0.0, 10.88, 0.0], [0.0, 0.0, 30.449]], "sites_fractional": [["Si", 0.981, 0.9923, 0.4522], ["Si", 0.2622, 0.29, 0.45], ["Si", 0.9683, 0.4784, 0.4474], ["Si", 0.2611, 0.7648, 0.4439], ["Si", 0.4751, 0.9628, 0.448], ["Si", 0.76, 0.2706, 0.4447], ["Si", 0.4762, 0.488, 0.4398], ["Si", 0.7606, 0.7911, 0.4518], ["Si", 0.1138, 0.3782, 0.4011], ["Si", 0.3693, 0.1239, 0.4109], ["Si", 0.1155, 0.8811, 0.4041], ["Si", 0.3686, 0.6298, 0.3987], ["Si", 0.6178, 0.3728, 0.3999], ["Si", 0.8762, 0.1296, 0.4036], ["Si", 0.623, 0.8804, 0.4019], ["Si", 0.8618, 0.635, 0.4087], ["Si", 0.9998, 0.2476, 0.3573], ["Si", 0.2466, 0.0026, 0.3602], ["Si", 0.9959, 0.7479, 0.3594], ["Si", 0.2445, 0.5012, 0.3569], ["Si", 0.4936, 0.2408, 0.3589], ["Si", 0.751, 0.0038, 0.3573], ["Si", 0.5027, 0.7484, 0.3566], ["Si", 0.7484, 0.501, 0.3595], ["Si", 0.125, 0.125, 0.3126], ["Si", 0.375, 0.375, 0.3126], ["Si", 0.125, 0.625, 0.3126], ["Si", 0.375, 0.875, 0.3126], ["Si", 0.625, 0.125, 0.3126], ["Si", 0.875, 0.375, 0.3126], ["Si", 0.625, 0.625, 0.3126], ["Si", 0.875, 0.875, 0.3126], ["Si", 0.0, 0.0, 0.268], ["Si", 0.25, 0.25, 0.268], ["Si", 0.0, 0.5, 0.268], ["Si", 0.25, 0.75, 0.268], ["Si", 0.5, 0.0, 0.268], ["Si", 0.75, 0.25, 0.268], ["Si", 0.5, 0.5, 0.268], ["Si", 0.75, 0.75, 0.268], ["Si", 0.125, 0.375, 0.2233], ["Si", 0.375, 0.125, 0.2233], ["Si", 0.125, 0.875, 0.2233], ["Si", 0.375, 0.625, 0.2233], ["Si", 0.625, 0.375, 0.2233], ["Si", 0.875, 0.125, 0.2233], ["Si", 0.625, 0.875, 0.2233], ["Si", 0.875, 0.625, 0.2233], ["Si", 0.0, 0.25, 0.1787], ["Si", 0.25, 0.0, 0.1787], ["Si", 0.0, 0.75, 0.1787], ["Si", 0.25, 0.5, 0.1787], ["Si", 0.5, 0.25, 0.1787], ["Si", 0.75, 0.0, 0.1787], ["Si", 0.5, 0.75, 0.1787], ["Si", 0.75, 0.5, 0.1787], ["Si", 0.125, 0.125, 0.134], ["Si", 0.375, 0.375, 0.134], ["Si", 0.125, 0.625, 0.134], ["Si", 0.375, 0.875, 0.134], ["Si", 0.625, 0.125, 0.134], ["Si", 0.875, 0.375, 0.134], ["Si", 0.625, 0.625, 0.134], ["Si", 0.875, 0.875, 0.134], ["Si", 0.0046, 0.9927, 0.0891], ["Si", 0.2545, 0.2508, 0.0895], ["Si", 0.9958, 0.504, 0.0884], ["Si", 0.2534, 0.7496, 0.0878], ["Si", 0.4927, 0.0005, 0.0879], ["Si", 0.7526, 0.2499, 0.0887], ["Si", 0.5003, 0.4946, 0.088], ["Si", 0.7497, 0.7521, 0.0882], ["Si", 0.1246, 0.3748, 0.0455], ["Si", 0.3791, 0.1378, 0.04], ["Si", 0.1273, 0.8726, 0.0397], ["Si", 0.3798, 0.6238, 0.0432], ["Si", 0.6266, 0.3725, 0.042], ["Si", 0.8775, 0.1189, 0.0466], ["Si", 0.6098, 0.8701, 0.0442], ["Si", 0.8757, 0.6324, 0.0404], ["Si", 0.0154, 0.2328, 0.0023], ["Si", 0.2291, 0.0242, 0.9999], ["Si", 0.0315, 0.7166, 0.9933], ["Si", 0.2384, 0.5126, 0.0025], ["Si", 0.542, 0.2207, 0.9941], ["Si", 0.7355, 0.0008, 0.0047], ["Si", 0.5176, 0.7236, 0.9945], ["Si", 0.7286, 0.5212, 1.0], ["Al", 0.5424, 0.1346, 0.7582], ["Al", 0.0488, 0.1443, 0.7066], ["O", 0.1696, 0.0768, 0.8957], ["O", 0.4679, 0.7154, 0.5323], ["O", 0.9515, 0.5056, 0.7148], ["O", 0.2297, 0.2538, 0.7186], ["O", 0.1587, 0.0314, 0.7274], ["Al", 0.0723, 0.6151, 0.6986], ["O", 0.4744, 0.2443, 0.6933], ["O", 0.9158, 0.053, 0.9069], ["Al", 0.5929, 0.8479, 0.5411], ["Al", 0.3012, 0.4688, 0.9042], ["Al", 0.4233, 0.7317, 0.8927], ["O", 0.2396, 0.382, 0.6379], ["Al", 0.0465, 0.1553, 0.9198], ["O", 0.6496, 0.0767, 0.8787], ["Al", 0.9534, 0.5549, 0.6041], ["Al", 0.3131, 0.4813, 0.5973], ["Al", 0.4733, 0.0845, 0.6708], ["O", 0.2866, 0.8219, 0.881], ["O", 0.3752, 0.3894, 0.4612], ["O", 0.6294, 0.6274, 0.9856], ["O", 0.7856, 0.8504, 0.6377], ["Al", 0.0915, 0.3087, 0.6254], ["Al", 0.07, 0.791, 0.604], ["O", 0.5192, 0.2658, 0.9441], ["O", 0.2402, 0.072, 0.5677], ["Al", 0.2962, 0.9776, 0.9026], ["O", 0.3655, 0.8663, 0.4604], ["O", 0.7582, 0.278, 0.8923], ["O", 0.5142, 0.803, 0.8489], ["O", 0.9938, 0.75, 0.9392], ["O", 0.5469, 0.1407, 0.6206], ["Al", 0.7827, 0.9874, 0.6823], ["O", 0.2528, 0.339, 0.873], ["O", 0.5021, 0.3183, 0.8553], ["Al", 0.0326, 0.6354, 0.8921], ["O", 0.8186, 0.6499, 0.7794], ["Al", 0.8291, 0.9577, 0.5961], ["O", 0.3408, 0.0613, 0.6389], ["Al", 0.8256, 0.4552, 0.6733], ["Al", 0.5913, 0.3671, 0.7018], ["O", 0.0189, 0.7625, 0.7214], ["Al", 0.3317, 0.3415, 0.6861], ["O", 0.3063, 0.4558, 0.9602], ["O", 0.1878, 0.276, 0.4987], ["Al", 0.6342, 0.0947, 0.5233], ["O", 0.0596, 0.6463, 0.6423], ["O", 0.9477, 0.0066, 0.6965], ["O", 0.4135, 0.0469, 0.8725], ["Al", 0.8638, 0.38, 0.9186], ["O", 0.0913, 0.1598, 0.6488], ["O", 0.5784, 0.5642, 0.8015], ["Al", 0.2413, 0.5293, 0.7815], ["Al", 0.2765, 0.1286, 0.753], ["O", 0.5889, 0.6992, 0.6676], ["Al", 0.7929, 0.3823, 0.5349], ["Al", 0.6951, 0.2023, 0.6238], ["O", 0.972, 0.2778, 0.9509], ["Al", 0.7117, 0.7089, 0.6276], ["O", 0.4333, 0.3954, 0.5801], ["O", 0.6897, 0.753, 0.4967], ["O", 0.4124, 0.1838, 0.7855], ["O", 0.4668, 0.7561, 0.9463], ["Al", 0.5531, 0.3279, 0.5562], ["Al", 0.9628, 0.8498, 0.8349], ["O", 0.0681, 0.7244, 0.8425], ["O", 0.0492, 0.0611, 0.4933], ["O", 0.4968, 0.1711, 0.5417], ["O", 0.7522, 0.8511, 0.7222], ["O", 0.3663, 0.7658, 0.6952], ["O", 0.1448, 0.8918, 0.6476], ["O", 0.5197, 0.7984, 0.7546], ["O", 0.7005, 0.4902, 0.7155], ["O", 0.7058, 0.203, 0.4886], ["Al", 0.7297, 0.523, 0.7722], ["O", 0.0544, 0.5043, 0.4902], ["Al", 0.7982, 0.2358, 0.7633], ["O", 0.9607, 0.2537, 0.7383], ["O", 0.9833, 0.9242, 0.5862], ["O", 0.8546, 0.3772, 0.4721], ["O", 0.9564, 0.4819, 0.8866], ["O", 0.2057, 0.1784, 0.8055], ["Al", 0.8037, 0.1323, 0.8704], ["O", 0.1103, 0.1248, 0.9791], ["O", 0.2986, 0.9626, 0.9589], ["O", 0.1877, 0.5061, 0.56], ["Al", 0.1126, 0.1065, 0.842], ["O", 0.1664, 0.5454, 0.8883], ["O", 0.0002, 0.6752, 0.5655], ["O", 0.7104, 0.3259, 0.6609], ["O", 0.4127, 0.0331, 0.7262], ["O", 0.9269, 0.4389, 0.5573], ["O", 0.2873, 0.8888, 0.7845], ["O", 0.8668, 0.896, 0.4655], ["O", 0.4554, 0.9099, 0.5773], ["Al", 0.4337, 0.6368, 0.6706], ["O", 0.8297, 0.3923, 0.7859], ["O", 0.8521, 0.8321, 0.8746], ["Al", 0.4819, 0.4686, 0.8341], ["Al", 0.3747, 0.8701, 0.7378], ["Al", 0.541, 0.9771, 0.849], ["Al", 0.1843, 0.0378, 0.624], ["Al", 0.0747, 0.9083, 0.6999], ["O", 0.0812, 0.2633, 0.5683], ["O", 0.7533, 0.0923, 0.7328], ["Al", 0.3728, 0.7627, 0.5758], ["O", 0.7991, 0.0842, 0.6335], ["O", 0.8108, 0.5792, 0.6341], ["O", 0.5511, 0.5622, 0.4744], ["O", 0.595, 0.9722, 0.6814], ["O", 0.881, 0.89, 0.7882], ["Al", 0.137, 0.6527, 0.5343], ["O", 0.97, 0.4079, 0.6393], ["Al", 0.0835, 0.3972, 0.5338], ["O", 0.6444, 0.1105, 0.9863], ["O", 0.3203, 0.6618, 0.806], ["O", 0.4431, 0.473, 0.6897], ["O", 0.7086, 0.265, 0.5696], ["Al", 0.2155, 0.8085, 0.8269], ["Al", 0.603, 0.824, 0.7045], ["Al", 0.6008, 0.6205, 0.5243], ["O", 0.2116, 0.7663, 0.5708], ["O", 0.8248, 0.1293, 0.8121], ["O", 0.1948, 0.6997, 0.4845], ["O", 0.1294, 0.6069, 0.982], ["O", 0.0879, 0.951, 0.831], ["O", 0.4267, 0.562, 0.8806], ["O", 0.0973, 0.4457, 0.8022], ["Al", 0.4852, 0.7087, 0.8002], ["O", 0.6585, 0.7132, 0.574], ["O", 0.3545, 0.4232, 0.7997], ["Al", 0.9804, 0.4095, 0.7612], ["O", 0.8021, 0.9137, 0.9695], ["Al", 0.8877, 0.8896, 0.9241], ["O", 0.3724, 0.6283, 0.6165], ["Al", 0.1397, 0.1437, 0.5316], ["Al", 0.0954, 0.4019, 0.8599], ["Al", 0.5901, 0.2307, 0.8946], ["O", 0.6028, 0.0132, 0.7951], ["Al", 0.4208, 0.0721, 0.5843], ["O", 0.0257, 0.2391, 0.867], ["Al", 0.3376, 0.2725, 0.8263], ["Al", 0.7634, 0.999, 0.7794], ["O", 0.196, 0.5572, 0.7279], ["O", 0.5534, 0.9731, 0.4949], ["Al", 0.8706, 0.7689, 0.7483], ["O", 0.6338, 0.2743, 0.7531], ["O", 0.708, 0.9765, 0.555], ["O", 0.6523, 0.4596, 0.5386], ["O", 0.7871, 0.4638, 0.9567]]}, "structure_after_r2scan": {"lattice_angstrom": [[10.88, 0.0, 0.0], [0.0, 10.88, 0.0], [0.0, 0.0, 30.449]], "sites_fractional": [["Si", 0.9882, 0.9894, 0.4532], ["Si", 0.2657, 0.2865, 0.449], ["Si", 0.9774, 0.4711, 0.4483], ["Si", 0.2645, 0.7661, 0.4452], ["Si", 0.4824, 0.9602, 0.4479], ["Si", 0.7676, 0.2672, 0.4452], ["Si", 0.4768, 0.4848, 0.44], ["Si", 0.7706, 0.7871, 0.4516], ["Si", 0.1182, 0.3719, 0.4006], ["Si", 0.3748, 0.1249, 0.4101], ["Si", 0.1217, 0.8794, 0.4047], ["Si", 0.3678, 0.6263, 0.399], ["Si", 0.6243, 0.3731, 0.4009], ["Si", 0.8825, 0.126, 0.4043], ["Si", 0.6284, 0.8731, 0.4008], ["Si", 0.8716, 0.6287, 0.4093], ["Si", 0.9999, 0.2458, 0.3561], ["Si", 0.25, 0.0035, 0.36], ["Si", 0.9994, 0.7486, 0.36], ["Si", 0.2442, 0.4999, 0.3562], ["Si", 0.498, 0.2437, 0.3589], ["Si", 0.7513, 0.0042, 0.358], ["Si", 0.5011, 0.7479, 0.3565], ["Si", 0.7514, 0.5039, 0.3591], ["Si", 0.125, 0.125, 0.3126], ["Si", 0.375, 0.375, 0.3126], ["Si", 0.125, 0.625, 0.3126], ["Si", 0.375, 0.875, 0.3126], ["Si", 0.625, 0.125, 0.3126], ["Si", 0.875, 0.375, 0.3126], ["Si", 0.625, 0.625, 0.3126], ["Si", 0.875, 0.875, 0.3126], ["Si", 0.0, 0.0, 0.268], ["Si", 0.25, 0.25, 0.268], ["Si", 0.0, 0.5, 0.268], ["Si", 0.25, 0.75, 0.268], ["Si", 0.5, 0.0, 0.268], ["Si", 0.75, 0.25, 0.268], ["Si", 0.5, 0.5, 0.268], ["Si", 0.75, 0.75, 0.268], ["Si", 0.125, 0.375, 0.2233], ["Si", 0.375, 0.125, 0.2233], ["Si", 0.125, 0.875, 0.2233], ["Si", 0.375, 0.625, 0.2233], ["Si", 0.625, 0.375, 0.2233], ["Si", 0.875, 0.125, 0.2233], ["Si", 0.625, 0.875, 0.2233], ["Si", 0.875, 0.625, 0.2233], ["Si", 0.0, 0.25, 0.1787], ["Si", 0.25, 0.0, 0.1787], ["Si", 0.0, 0.75, 0.1787], ["Si", 0.25, 0.5, 0.1787], ["Si", 0.5, 0.25, 0.1787], ["Si", 0.75, 0.0, 0.1787], ["Si", 0.5, 0.75, 0.1787], ["Si", 0.75, 0.5, 0.1787], ["Si", 0.125, 0.125, 0.134], ["Si", 0.375, 0.375, 0.134], ["Si", 0.125, 0.625, 0.134], ["Si", 0.375, 0.875, 0.134], ["Si", 0.625, 0.125, 0.134], ["Si", 0.875, 0.375, 0.134], ["Si", 0.625, 0.625, 0.134], ["Si", 0.875, 0.875, 0.134], ["Si", 0.0018, 0.996, 0.0889], ["Si", 0.2546, 0.2501, 0.0889], ["Si", 0.998, 0.5012, 0.0886], ["Si", 0.2508, 0.7522, 0.0879], ["Si", 0.4955, 0.9999, 0.0881], ["Si", 0.7512, 0.2514, 0.0894], ["Si", 0.5004, 0.4963, 0.0882], ["Si", 0.7512, 0.7505, 0.0885], ["Si", 0.128, 0.3762, 0.0455], ["Si", 0.38, 0.1331, 0.0407], ["Si", 0.1233, 0.8742, 0.0405], ["Si", 0.3783, 0.627, 0.044], ["Si", 0.6274, 0.3708, 0.0425], ["Si", 0.8755, 0.1227, 0.046], ["Si", 0.6157, 0.8672, 0.0446], ["Si", 0.8787, 0.6293, 0.0417], ["Si", 0.018, 0.234, 0.0036], ["Si", 0.2317, 0.0244, 0.0006], ["Si", 0.0307, 0.7196, 0.9935], ["Si", 0.2395, 0.515, 0.0022], ["Si", 0.5434, 0.218, 0.9944], ["Si", 0.7381, 0.0008, 0.0058], ["Si", 0.5206, 0.7221, 0.9952], ["Si", 0.7326, 0.5199, 0.0011], ["Al", 0.554, 0.14, 0.7588], ["Al", 0.0457, 0.1432, 0.7061], ["O", 0.18, 0.0804, 0.8959], ["O", 0.4801, 0.7207, 0.5348], ["O", 0.9664, 0.5072, 0.7166], ["O", 0.2525, 0.2665, 0.7208], ["O", 0.1593, 0.0421, 0.7295], ["Al", 0.0811, 0.6199, 0.7014], ["O", 0.4935, 0.243, 0.6953], ["O", 0.9253, 0.0557, 0.9075], ["Al", 0.6036, 0.8467, 0.5426], ["Al", 0.3118, 0.4709, 0.9053], ["Al", 0.432, 0.7319, 0.8929], ["O", 0.2594, 0.3813, 0.6385], ["Al", 0.0541, 0.1553, 0.9209], ["O", 0.6601, 0.0816, 0.8794], ["Al", 0.973, 0.5543, 0.6056], ["Al", 0.3292, 0.4822, 0.5974], ["Al", 0.4896, 0.0842, 0.6715], ["O", 0.2951, 0.8225, 0.8806], ["O", 0.3749, 0.3856, 0.4602], ["O", 0.628, 0.6197, 0.9862], ["O", 0.7989, 0.8508, 0.6372], ["Al", 0.109, 0.3092, 0.6263], ["Al", 0.0845, 0.795, 0.6068], ["O", 0.5228, 0.263, 0.9442], ["O", 0.2523, 0.0707, 0.5692], ["Al", 0.3049, 0.9786, 0.903], ["O", 0.3699, 0.8672, 0.4595], ["O", 0.7679, 0.2797, 0.8938], ["O", 0.5292, 0.8055, 0.8515], ["O", 0.9979, 0.7527, 0.9389], ["O", 0.562, 0.1439, 0.6217], ["Al", 0.7851, 0.9825, 0.6827], ["O", 0.2643, 0.341, 0.8734], ["O", 0.5139, 0.32, 0.8562], ["Al", 0.045, 0.6354, 0.8916], ["O", 0.832, 0.6498, 0.7805], ["Al", 0.8439, 0.958, 0.5959], ["O", 0.3551, 0.0664, 0.6399], ["Al", 0.8437, 0.4566, 0.6753], ["Al", 0.6092, 0.3674, 0.7044], ["O", 0.0256, 0.7674, 0.7242], ["Al", 0.3539, 0.3434, 0.6871], ["O", 0.3095, 0.4534, 0.9611], ["O", 0.1933, 0.2682, 0.4972], ["Al", 0.6432, 0.0901, 0.522], ["O", 0.0706, 0.6534, 0.6448], ["O", 0.9509, 0.006, 0.6984], ["O", 0.423, 0.0416, 0.8728], ["Al", 0.8732, 0.383, 0.9197], ["O", 0.106, 0.1627, 0.651], ["O", 0.592, 0.5651, 0.8044], ["Al", 0.2538, 0.533, 0.7833], ["Al", 0.2876, 0.1347, 0.7535], ["O", 0.6121, 0.6907, 0.667], ["Al", 0.8086, 0.3864, 0.5372], ["Al", 0.712, 0.206, 0.6241], ["O", 0.9783, 0.281, 0.952], ["Al", 0.7305, 0.7065, 0.6267], ["O", 0.4518, 0.4015, 0.5792], ["O", 0.6961, 0.7496, 0.4961], ["O", 0.4244, 0.1836, 0.7871], ["O", 0.4703, 0.7592, 0.9469], ["Al", 0.5706, 0.329, 0.5556], ["Al", 0.9706, 0.8522, 0.8344], ["O", 0.0748, 0.7256, 0.8425], ["O", 0.0524, 0.0553, 0.4958], ["O", 0.5125, 0.1733, 0.5423], ["O", 0.7575, 0.8483, 0.7218], ["O", 0.4108, 0.7784, 0.6928], ["O", 0.1548, 0.8972, 0.6517], ["O", 0.5335, 0.801, 0.7586], ["O", 0.7169, 0.4898, 0.718], ["O", 0.7122, 0.1971, 0.4877], ["Al", 0.7423, 0.5231, 0.7744], ["O", 0.0676, 0.4987, 0.4892], ["Al", 0.8071, 0.2388, 0.7656], ["O", 0.9653, 0.2556, 0.7385], ["O", 0.9997, 0.929, 0.5886], ["O", 0.8619, 0.3733, 0.4736], ["O", 0.9667, 0.4829, 0.8874], ["O", 0.2156, 0.1841, 0.8059], ["Al", 0.8159, 0.1346, 0.871], ["O", 0.1151, 0.125, 0.9801], ["O", 0.2996, 0.965, 0.9594], ["O", 0.2039, 0.507, 0.5597], ["Al", 0.1232, 0.1081, 0.8418], ["O", 0.1788, 0.5469, 0.888], ["O", 0.0138, 0.6769, 0.5677], ["O", 0.7303, 0.3278, 0.6631], ["O", 0.4222, 0.035, 0.7273], ["O", 0.9445, 0.4444, 0.5576], ["O", 0.2853, 0.8829, 0.7809], ["O", 0.8767, 0.8901, 0.4657], ["O", 0.4728, 0.9129, 0.5791], ["Al", 0.4568, 0.6333, 0.6698], ["O", 0.8427, 0.394, 0.788], ["O", 0.8584, 0.839, 0.8735], ["Al", 0.4923, 0.4701, 0.8359], ["Al", 0.3896, 0.8735, 0.7394], ["Al", 0.5539, 0.9796, 0.8501], ["Al", 0.1994, 0.0399, 0.626], ["Al", 0.0822, 0.9119, 0.7038], ["O", 0.098, 0.2648, 0.5693], ["O", 0.7546, 0.0962, 0.7331], ["Al", 0.3873, 0.767, 0.5784], ["O", 0.81, 0.0834, 0.6337], ["O", 0.8276, 0.5771, 0.6345], ["O", 0.5483, 0.5583, 0.4761], ["O", 0.6064, 0.9697, 0.6809], ["O", 0.8873, 0.8931, 0.7879], ["Al", 0.1517, 0.6578, 0.5375], ["O", 0.988, 0.4087, 0.6402], ["Al", 0.1006, 0.3974, 0.5334], ["O", 0.644, 0.106, 0.9864], ["O", 0.3355, 0.6661, 0.8082], ["O", 0.4645, 0.473, 0.6901], ["O", 0.7284, 0.2697, 0.5704], ["Al", 0.2242, 0.807, 0.8266], ["Al", 0.6002, 0.8186, 0.7036], ["Al", 0.6098, 0.6199, 0.5244], ["O", 0.226, 0.7706, 0.574], ["O", 0.8318, 0.1309, 0.8127], ["O", 0.2004, 0.7071, 0.4872], ["O", 0.1331, 0.6121, 0.9834], ["O", 0.097, 0.9519, 0.8313], ["O", 0.4367, 0.5631, 0.8824], ["O", 0.1091, 0.4491, 0.8025], ["Al", 0.5015, 0.7102, 0.8035], ["O", 0.6727, 0.7131, 0.5741], ["O", 0.3671, 0.4267, 0.8014], ["Al", 0.9914, 0.41, 0.7627], ["O", 0.8073, 0.9158, 0.9697], ["Al", 0.8933, 0.893, 0.924], ["O", 0.3875, 0.6291, 0.617], ["Al", 0.1466, 0.1398, 0.5325], ["Al", 0.1051, 0.401, 0.8605], ["Al", 0.6004, 0.2342, 0.8954], ["O", 0.6127, 0.0147, 0.7963], ["Al", 0.4334, 0.0755, 0.5857], ["O", 0.0355, 0.2412, 0.8674], ["Al", 0.3513, 0.2729, 0.8273], ["Al", 0.7703, 0.0006, 0.7795], ["O", 0.2107, 0.5722, 0.7304], ["O", 0.5604, 0.9705, 0.4948], ["Al", 0.875, 0.771, 0.7495], ["O", 0.6455, 0.2826, 0.757], ["O", 0.7212, 0.9755, 0.5545], ["O", 0.6676, 0.4638, 0.5373], ["O", 0.7947, 0.4664, 0.9574]]}, "definitions": "The barrier for holes is the channel's valence edge less the insulator's, and that for electrons is the insulator's conduction edge less the channel's. By our own rule, the glass's valence edge passes over one filled level for every 20 anions, which in oxides usually puts it 0.2 to 0.7 eV under the highest, and with nitrogen can put it further. Its conduction edge passes over up to as many empty levels that are spread over fewer than ten atoms.", "notes_on_the_results": {"why_null": "The main method's barriers for holes are left null, as their mean misses the measurements on this pair by over 1 eV. So are any other method's that miss by as much, and any estimate that is made from them."}, "run_times": ["r²SCAN and HSE06 on the channel's crystal in our DFT code (8 atoms): 26 s on 16 vCPUs (Intel Xeon).", "melt, quench and vibrations of the glass with PET-MAD, 6 runs (125 atoms): 1,840 to 2,189 s each on 4 vCPUs (Intel Xeon).", "r²SCAN relaxation of the glass in our DFT code, 6 runs (125 atoms): 111 to 282 s each on 16 vCPUs (AMD EPYC, Intel Xeon).", "levels of the glass in our DFT code, once with HSE06 and twice with dielectric-dependent PBE0, 6 runs (125 atoms): 141 to 354 s each on 16 vCPUs (AMD EPYC, Intel Xeon).", "melt and quench of the insulator on the channel with PET-MAD, 10 runs (239 atoms): 743 to 2,150 s each on 16 vCPUs (AMD EPYC, Intel Xeon).", "r²SCAN dynamics of the stack in our DFT code, 390 runs (239 atoms): 314 to 3,130 s each on 16 vCPUs (AMD EPYC, Intel Xeon).", "r²SCAN relaxation of the stack in our DFT code, 20 runs (239 atoms): 70 to 174 s each on 16 vCPUs (AMD EPYC, Intel Xeon)."]}